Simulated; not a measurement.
{"formula": "C5H4Cl2N2O", "space_group": "Pna2_1", "property": "orbital make-up of the electronic states", "method": {"name": "r²SCAN+rVV10, with Löwdin's projections of the states", "program": "our DFT code", "known_error": "In our tests on 61 crystals, our DFT code and VASP agreed within 0.05 eV on a centre and 1 point on a share nine times in ten, but another choice of orbitals often changes a share by 10 to 60% of itself, and typically moves a centre by 0.1 eV, or by 0.3 for an early metal's d and 0.7 for a metal's p."}, "notes": ["Our DFT code projects the states on free atoms' orbitals, made orthogonal by Löwdin's method, and our own script averages over energy, so counts and shares are approximate.", "A shell's centre is the mean energy of the middle 80% of its filled states, over all its element's atoms, and its marks are the means around their 10% and 90% points. Its count includes its share of the bonds, so a formally empty shell has one too.", "What a shell has below the lowest energy that is counted, as in the 2s bands of N, O and F, is left out, so its count can be short.", "Energies are from the valence-band top, and states are counted down to −12 eV. A shell may have gaps between its marks, so its centre is a mean and needn't be a level. Weight in a distant band can pull a mark far out, and the centre too.", "The shares of the highest filled and the lowest empty state are means over any states that are degenerate with them. Those within 0.3 eV can differ, since a flatter band nearby can outweigh that state.", "The rest of the states lies in shells that aren't named, such as most elements' outer s, or in no orbital, as between the atoms.", "The remaining notes are on the crystal's structure and ground state.", "In a crystal of molecules, the gap in r²SCAN+rVV10 was typically 35 to 45% narrower than by G₀W₀ in our tests."], "values": {"filled_shells": {"C 2p": {"electrons_per_atom": 2.4, "centre_eV": -5.26, "lower_mark_eV": -9.4, "upper_mark_eV": -1.1}, "H 1s": {"electrons_per_atom": 0.7, "centre_eV": -4.75, "lower_mark_eV": -8.9, "upper_mark_eV": -1.6}, "O 2p": {"electrons_per_atom": 4.2, "centre_eV": -3.72, "lower_mark_eV": -7.4, "upper_mark_eV": -0.4}, "N 2p": {"electrons_per_atom": 3.5, "centre_eV": -3.43, "lower_mark_eV": -9.4, "upper_mark_eV": -0.3}, "Cl 3p": {"electrons_per_atom": 5.0, "centre_eV": -2.73, "lower_mark_eV": -6.1, "upper_mark_eV": -1.0}}, "shares_within_0.3_eV_of_the_valence_band_top_percent": {"N 2p": 45, "O 2p": 22, "C 2p": 14, "Cl 3p": 9, "H 1s": 3, "the rest": 7}, "shares_within_0.3_eV_of_the_conduction_band_bottom_percent": {"C 2p": 54, "N 2p": 32, "Cl 3p": 7, "the rest": 6}, "shares_of_the_highest_filled_state_percent": {"N 2p": 55, "O 2p": 18, "C 2p": 10, "Cl 3p": 8, "H 1s": 2, "the rest": 8}, "shares_of_the_lowest_empty_state_percent": {"C 2p": 55, "N 2p": 33, "Cl 3p": 7, "the rest": 6}}, "structure": {"cell": {"a": 13.671, "b": 3.749, "c": 12.997}, "sites": [["C", "4a", 0.0564, 0.0697, 0], ["C", "4a", 0.109, 0.1835, 0.2403], ["C", "4a", 0.1587, 0.1407, 0.1469], ["C", "4a", 0.2333, 0.9317, 0.3282], ["C", "4a", 0.249, 0.9683, 0.1561], ["H", "4a", 0.0014, 0.9573, 0.0513], ["H", "4a", 0.0222, 0.2525, 0.9459], ["H", "4a", 0.0945, 0.8577, 0.9588], ["H", "4a", 0.2359, 0.3553, 0.9019], ["O", "4a", 0.1267, 0.2792, 0.0576], ["N", "4a", 0.1453, 0.0836, 0.33], ["N", "4a", 0.2135, 0.364, 0.7449], ["Cl", "4a", 0.005, 0.6218, 0.7396], ["Cl", "4a", 0.1848, 0.3825, 0.5462]], "relaxed_in": "r²SCAN+rVV10", "starting_structure": "a measured one from the Crystallography Open Database"}, "ground_state": {"method": "r²SCAN+rVV10", "program": "our DFT code", "energy_above_hull_meV_per_atom": 336, "magnetic_order": "none"}, "notes_on_the_results": {"notes": ["The remaining notes are on the crystal's structure and ground state.", "Another structure of this formula, a measured one (COD 2224353) in space group Cmce, made of separate C₅H₄ON₂Cl₂ molecules whose atoms are bonded differently, lies 11 meV per atom below the crystal."]}, "run_times": {"this_property": ["Our DFT code, r²SCAN+rVV10 single point with density of states (56 atoms, 63 k-points, 300-point k-mesh for the density of states): 2.2 min on 16 vCPUs (AMD EPYC)."]}}